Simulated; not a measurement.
{"conductor": "Al3Sc (L12)", "space_group": "Pm-3m (221)", "shape": "a free-standing (111) film", "atoms_in_the_bare_cut's_repeat": "Al51Sc17", "nominal_thickness_nm_at_r²SCAN's_lattice": 4.01, "series": ["The (111) films of Al3Sc (L12)"], "about": "The ballistic conductance counts the channels that are open along the current, with the atoms at rest. It's the most that this perfect periodic structure could pass, with ideal contacts, and isn't a resistivity: a real line conducts far less once it's longer than a mean free path, and roughness can scatter its surface's states most.", "method": "Plane-wave PAW DFT in VASP, in r²SCAN, PBEsol and RPBE, at 450 eV, with the datasets Al and Sc_sv, about 15 Å of vacuum and no dipole correction. The structure is r²SCAN's, and in PBEsol and RPBE it's scaled evenly to that method's own bulk volume, without being relaxed again. The self-consistent run, which gives the work function, has a Gaussian smearing of 0.06 eV, and k-points that span 60 Å or more. In its fixed potential we took the bands and their slopes at 30 k-points in r²SCAN. Our own script then continued each level linearly across its cell of that mesh, found the chemical potential at 300 K, and averaged the number of open channels over the electrons' energies. The bulk's values are calculated likewise, along the same direction. The nominal thickness is that of a layer that holds the conductor's atoms at the bulk's mean volume for an atom. The excess energy is at 0 K, over as much of the bulk crystal as its atoms make. 1 fΩ m² is 10⁻¹⁵ Ω m², and one quantum is 77.5 µS.", "structure_found_by": "It's a flat cut through the crystal. It keeps r²SCAN's bulk lattice along its plane, in the shortest repeat. PBEsol relaxed all its atoms, both as cut and from a shaken start with no symmetry. The shaken one ended no lower, to within 17 meV, so r²SCAN then relaxed the other. Longer repeats and other packings weren't searched, so it needn't be the lowest form, and a real film might reconstruct or break up. r²SCAN's relaxation has 0.1 eV of smearing, and k-points that span 40 Å or more. With those it also tried a start with parallel moments and one with mixed signs. No moment of 0.1 μB stayed that lowers the cell by 3 meV, so the final runs start with no spin.", "tests": "Our sums gave free electrons' exact conductance within 1% in one, two and three dimensions, but they can miscount at a node or a small gap, usually upwards, unless the mesh there is very fine. Several metals' bulk conductances are within about 1% of those that a second code, our DFT code, gave by another method, and CoSi's and CuAl2's within 3%. A finer mesh moved most tested bulks' by at most about 1%. In seven films, of Cu, Ru, Mo, NiAl, MoP, CoSi and NbAs, a cutoff of 600 eV, 5 Å more vacuum, denser k-points or a finer mesh for the bands moved r²SCAN's conductance by at most 1.1%, its excess energy by 0.4% and its work function by 0.03 eV (0.7%). ", "lab_check": "The conductance hasn't been checked against measurements. The work functions missed our check, on 24 clean faces of ten elements, in films of 1.5 nm or more, against Derry, Kern and Worth's recommended values (as arXiv:1902.07811 quotes them). On average r²SCAN's were 0.28 eV (5.9%) off, PBEsol's 0.20 eV (4.2%) and RPBE's 0.41 eV (8.7%), mostly too low, where our mark was 5%. Their changes between faces were 38 to 43% off, against a mark of 35%, though about 89% had the right sign.", "results": {"r²SCAN": {"ballistic_conductance_along": {"[10-1]": {"in_quanta_of_2e2_over_h_per_nm_of_width": 21.4, "per_area_of_the_cross_section_per_fOhm_m2": 0.414, "the_bulk's_per_fOhm_m2": 0.571, "over_the_bulk's": 0.724, "quanta_with_the_chemical_potential_shifted_by_eV": {"-0.2": 21.4, "-0.1": 21.1, "+0.1": 19.7, "+0.2": 19.0}}, "[1-21]": {"in_quanta_of_2e2_over_h_per_nm_of_width": 21.1, "per_area_of_the_cross_section_per_fOhm_m2": 0.407, "the_bulk's_per_fOhm_m2": 0.562, "over_the_bulk's": 0.723, "quanta_with_the_chemical_potential_shifted_by_eV": {"-0.2": 21.1, "-0.1": 20.9, "+0.1": 19.2, "+0.2": 18.6}}}, "density_of_states_at_the_chemical_potential_per_eV_and_atom_of_the_conductor": 0.329, "the_bulk's_density_of_states": 0.291, "work_function_eV": 4.38, "excess_energy_eV_per_atom": 0.071, "excess_energy_per_nominal_surface_J_m2": 1.34}, "PBEsol": {"lengths_scaled_by": 0.9967, "ballistic_conductance_along": {"[10-1]": {"in_quanta_of_2e2_over_h_per_nm_of_width": 21.1, "per_area_of_the_cross_section_per_fOhm_m2": 0.409, "the_bulk's_per_fOhm_m2": 0.576, "over_the_bulk's": 0.71, "quanta_with_the_chemical_potential_shifted_by_eV": {"-0.2": 22.2, "-0.1": 21.3, "+0.1": 19.8, "+0.2": 19.6}}, "[1-21]": {"in_quanta_of_2e2_over_h_per_nm_of_width": 20.7, "per_area_of_the_cross_section_per_fOhm_m2": 0.402, "the_bulk's_per_fOhm_m2": 0.567, "over_the_bulk's": 0.709, "quanta_with_the_chemical_potential_shifted_by_eV": {"-0.2": 21.8, "-0.1": 21.0, "+0.1": 19.3, "+0.2": 19.2}}}, "density_of_states_at_the_chemical_potential_per_eV_and_atom_of_the_conductor": 0.35, "the_bulk's_density_of_states": 0.31, "work_function_eV": 4.36, "excess_energy_eV_per_atom": 0.073, "excess_energy_per_nominal_surface_J_m2": 1.39}, "RPBE": {"lengths_scaled_by": 1.0122, "ballistic_conductance_along": {"[10-1]": {"in_quanta_of_2e2_over_h_per_nm_of_width": 21.3, "per_area_of_the_cross_section_per_fOhm_m2": 0.406, "the_bulk's_per_fOhm_m2": 0.562, "over_the_bulk's": 0.724, "quanta_with_the_chemical_potential_shifted_by_eV": {"-0.2": 22.4, "-0.1": 21.4, "+0.1": 19.8, "+0.2": 19.8}}, "[1-21]": {"in_quanta_of_2e2_over_h_per_nm_of_width": 20.9, "per_area_of_the_cross_section_per_fOhm_m2": 0.399, "the_bulk's_per_fOhm_m2": 0.556, "over_the_bulk's": 0.718, "quanta_with_the_chemical_potential_shifted_by_eV": {"-0.2": 22.0, "-0.1": 21.2, "+0.1": 19.3, "+0.2": 19.4}}}, "density_of_states_at_the_chemical_potential_per_eV_and_atom_of_the_conductor": 0.357, "the_bulk's_density_of_states": 0.328, "work_function_eV": 4.19, "excess_energy_eV_per_atom": 0.059, "excess_energy_per_nominal_surface_J_m2": 1.09}}, "agreement_on_the_conductance_per_area": {"[10-1]": {"range_across_methods_as_percent_of_their_mean": 2, "it_is": "below the bulk's in every method"}, "[1-21]": {"range_across_methods_as_percent_of_their_mean": 2, "it_is": "below the bulk's in every method"}}, "inside_the_film": {"about": "In r²SCAN. The shares of the conductance along [10-1] weigh each state by its projections on the atoms' spheres, which favour d orbitals.", "layers": 17, "spacings_of_the_top_layers_in_the_bulk_and_here_A": [[2.359, 2.42], [2.359, 2.383], [2.359, 2.36]], "percent_of_the_conductance_by_layer_from_the_top": [["Al3Sc", 6.9], ["Al3Sc", 6.3], ["Al3Sc", 4.8], ["Al3Sc", 4.9], ["Al3Sc", 5.7], ["Al3Sc", 5.7], ["Al3Sc", 6.0], ["Al3Sc", 6.4], ["Al3Sc", 6.5], ["Al3Sc", 6.4], ["Al3Sc", 6.0], ["Al3Sc", 5.7], ["Al3Sc", 5.7], ["Al3Sc", 4.9], ["Al3Sc", 4.8], ["Al3Sc", 6.3], ["Al3Sc", 6.9]], "surface_states": {"about": "States with over three quarters of their weight within 5 Å of the outermost atoms. We haven't tested which of them are topological.", "percent_of_the_conductance": 9, "percent_of_the_atoms_that_lie_there": 35}}, "structure_in_r²SCAN": {"repeat_A": [[5.7793, 0.0, 0.0], [2.8897, 5.0051, 0.0]], "currents'_directions": {"[10-1]": [1.0, 0.0, 0.0], "[1-21]": [0.0, -1.0, 0.0]}, "atoms_A": [["Al", 7.199, 4.156, 7.42], ["Al", 5.779, 1.697, 7.42], ["Al", 4.36, 4.156, 7.42], ["Sc", 2.89, 1.668, 7.577], ["Al", 4.36, 2.517, 9.862], ["Al", 2.89, -0.03, 9.862], ["Al", 1.419, 2.517, 9.862], ["Sc", 0.0, 0.0, 9.93], ["Al", 1.447, 0.835, 12.261], ["Al", 2.89, 3.334, 12.261], ["Al", 4.333, 0.835, 12.261], ["Sc", 5.779, 3.337, 12.265], ["Al", 7.227, 4.173, 14.62], ["Al", 5.779, 1.665, 14.62], ["Al", 4.332, 4.173, 14.62], ["Sc", 2.89, 1.668, 14.63], ["Al", 4.335, 2.503, 16.978], ["Al", 2.89, -0.001, 16.978], ["Al", 1.444, 2.503, 16.978], ["Sc", 0.0, 0.0, 16.984], ["Al", 1.443, 0.833, 19.337], ["Al", 2.89, 3.338, 19.337], ["Al", 4.336, 0.833, 19.337], ["Sc", 5.779, 3.337, 19.336], ["Al", 7.224, 4.171, 21.691], ["Al", 5.779, 1.668, 21.691], ["Al", 4.334, 4.171, 21.691], ["Sc", 2.89, 1.668, 21.692], ["Al", 4.335, 2.503, 24.045], ["Al", 2.89, -0.001, 24.045], ["Al", 1.444, 2.503, 24.045], ["Sc", 0.0, 0.0, 24.045], ["Al", 1.445, 0.834, 26.4], ["Al", 2.89, 3.337, 26.4], ["Al", 4.334, 0.834, 26.4], ["Sc", 5.779, 3.337, 26.4], ["Al", 7.224, 4.171, 28.755], ["Al", 5.779, 1.669, 28.755], ["Al", 4.335, 4.171, 28.755], ["Sc", 2.89, 1.668, 28.755], ["Al", 4.334, 2.502, 31.109], ["Al", 2.89, 0.0, 31.109], ["Al", 1.445, 2.502, 31.109], ["Sc", 0.0, 0.0, 31.108], ["Al", 1.446, 0.835, 33.463], ["Al", 2.89, 3.335, 33.463], ["Al", 4.333, 0.835, 33.463], ["Sc", 5.779, 3.337, 33.464], ["Al", 7.224, 4.171, 35.822], ["Al", 5.779, 1.669, 35.822], ["Al", 4.335, 4.171, 35.822], ["Sc", 2.89, 1.668, 35.816], ["Al", 4.332, 2.501, 38.18], ["Al", 2.89, 0.003, 38.18], ["Al", 1.448, 2.501, 38.18], ["Sc", 0.0, 0.0, 38.17], ["Al", 1.443, 0.833, 40.539], ["Al", 2.89, 3.339, 40.539], ["Al", 4.336, 0.833, 40.539], ["Sc", 5.779, 3.337, 40.535], ["Al", 7.198, 4.156, 42.938], ["Al", 5.779, 1.698, 42.938], ["Al", 4.36, 4.156, 42.938], ["Sc", 2.89, 1.668, 42.87], ["Al", 4.36, 2.517, 45.38], ["Al", 2.89, -0.029, 45.38], ["Al", 1.42, 2.517, 45.38], ["Sc", 0.0, 0.0, 45.223]]}, "run_times": ["r²SCAN relaxation of a bulk crystal, in VASP (4 atoms): 21 s on 16 vCPUs (AMD EPYC).", "r²SCAN bands of a bulk crystal, in VASP (4 atoms): 249 s on 32 vCPUs (Intel Xeon).", "PBEsol relaxation of a bulk crystal, in VASP, 2 runs (4 atoms): 11 to 19 s each on 16 vCPUs (AMD EPYC).", "PBEsol bands of a bulk crystal, in VASP (4 atoms): 132 s on 32 vCPUs (AMD EPYC).", "RPBE relaxation of a bulk crystal, in VASP, 2 runs (4 atoms): 11 to 17 s each on 16 vCPUs (AMD EPYC).", "RPBE bands of a bulk crystal, in VASP (4 atoms): 50 s on 32 vCPUs (AMD EPYC).", "PBEsol relaxation of a film, in VASP, 2 runs (68 atoms): 2,101 to 4,521 s each on 32 vCPUs (AMD EPYC, Intel Xeon).", "r²SCAN relaxation of a film, in VASP (68 atoms): 3,752 s on 32 vCPUs (Intel Xeon).", "r²SCAN single point of a film, in VASP, 2 runs (68 atoms): 8,082 to 22,000 s each on 32 vCPUs (AMD EPYC, Intel Xeon).", "r²SCAN bands of a film, in VASP (68 atoms): 9,732 s on 32 vCPUs (AMD EPYC).", "r²SCAN single point of a bulk crystal, in VASP (4 atoms): 198 s on 16 vCPUs (AMD EPYC).", "PBEsol bands of a film, in VASP (68 atoms): 4,075 s on 32 vCPUs (AMD EPYC).", "PBEsol single point of a bulk crystal, in VASP (4 atoms): 56 s on 16 vCPUs (AMD EPYC).", "RPBE bands of a film, in VASP (68 atoms): 3,890 s on 32 vCPUs (AMD EPYC).", "RPBE single point of a bulk crystal, in VASP (4 atoms): 57 s on 16 vCPUs (Intel Xeon)."]}